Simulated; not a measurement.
{"step": "Ti(C6H6)2* → Ti(cyclo[CCHCHCHCHCH])(C6H6)* + H*", "abbreviations": {"C6H6": "benzene, C6H6"}, "face": "C49-TiSi₂(021)", "about": "Part of a network of reactions for the thermal atomic layer deposition of TiSi2 on itself. The slab was cut from the crystal at rev-vdW-DF2's lattice (a = 3.537, b = 13.585, c = 3.572 Å), and is 8.6 Å thick, with its lowest 56% of atoms held and Si outermost. In rev-vdW-DF2 it had the lowest surface energy, by only 0.1%, of 34 endings of 9 low-index faces that aren't polar, each in its smallest cell, at chemical potentials midway between those of the film's equilibria with its two neighbouring solids. In rev-vdW-DF2's tests of this slab with Cl, CO and an adatom, a finer k-mesh than the energies' moved an energy of adsorption by up to 0.010 eV (0.7%), a wider cell (where the site was the same) by 0.01 eV (0.8%), and more held layers by 0.04 eV (3.3%), where the percentages are of those energies' mean size. By rev-vdW-DF2's static energies this ending would take up more Si even at the film's Si-poor limit, so a lone fragment here binds to a face that would probably be partly covered. The solid TiSi2 of a cycle's reactions is the usual form, against which this one's static energy is -0.015 eV an atom in rev-vdW-DF2. The film is taken to be this form of the crystal, though it may grow in another, or be amorphous.", "method": "Plane-wave PAW DFT in our DFT code. rev-vdW-DF2 made the structures and vibrations, from starts that learned potentials proposed, and r²SCAN+rVV10, optB88-vdW and RPBE are single points on those structures. optB88-vdW is close kin to rev-vdW-DF2, so their agreement shows little, and RPBE has no dispersion, so it binds large fragments too weakly. A star marks what is adsorbed. Each fragment is alone in its cell on a clean face, where a film that grows is crowded and rough. Energies are electronic, with no zero-point energy unless they say so. The slab is Ti42Si84, with its lowest 70 atoms held, in a cell of 1.90 nm² by 27.5 Å, with a dipole correction. Its k-mesh is 2×2 shifted for structures and 2×2 shifted for energies, which are extrapolated from a Gaussian smearing of 0.2 eV. Each energy had a search for lower electronic states. rev-vdW-DF2's also tested for a magnet, and the other methods have spin only where it found one. Wavenumbers are with the slab held still, so by the reduced mass the stretch of a bond to one of its atoms is too low, by up to about half where that atom is much the lighter. Reactants and products are each at their lowest found, and apart, from runs that aren't among those timed here. For a metal complex that any cycle doses, a whole silane, H2, O2, O3 and N2O, that is only among the forms in which it lands from the gas. Free molecules and solids were relaxed in rev-vdW-DF2 too, in cells and meshes of their own, and each method has one cutoff for them and the slab. Atoms count as bonded within 1.22 times the sum of their covalent radii plus 0.1 Å, and hollows of different stacking aren't told apart.", "search": "The learned potential PET-MAD began 18 scans and 40 guesses with the bonds half made, and refined the lowest, which it also tried at 24 other places. Another learned potential climbed from 32 copies of the lowest tops. DFT tried 4 of the lowest paths, and a lower one may exist. Moves between sites and conformers are taken to be faster than the step. One calculator jumped between all these structures, which is the likely cause of any warning on its trajectory's energy.", "known_errors": ["Against 15 barriers of small molecules on Ru, Rh, Ir and NiAl, derived from measurements (three are those of functionals that match molecular beams, one of them RPBE), the mean absolute error was 0.41 eV (46% of the mean size) in rev-vdW-DF2, 0.50 (55%) in r²SCAN+rVV10, 0.35 (39%) in optB88-vdW and 0.16 (18%) in RPBE. On average rev-vdW-DF2 put the 7 from the gas 0.56 eV (77%) too low, the 5 splittings on the surface 0.29 eV (31%) too low and the 3 recombinations 0.28 eV (22%) too high. In rev-vdW-DF2, 29 differences between them of over 0.2 eV (0.87 on average) were 58% off, and 86% had the right sign. So rev-vdW-DF2 missed our pass mark (0.2 eV and 25%, with differences under 50% off and 85% right in sign). RPBE met it. Trends between faces are barely tested. No measured case had a halogen, a precursor or a large ligand, or was on Mo or a silicide.", "In all 26 whole reactions that were checked against tabulated enthalpies (of metal halides, carbonyls and RuO₄), all four methods put the way from the gaseous precursor to the film too far uphill, by a mean 1.6 to 1.9 eV a molecule (47% to 57% of the mean size). Their spread doesn't show this error, and how it's shared among the steps is unknown.", "A random 162 steps were searched again on PET-MAD alone, about three times as hard and from another seed. In rev-vdW-DF2 its top was over 0.1 eV lower (about 14% of a typical barrier) in 24, and that much higher in 11. Only 10 of the lower ones were converged saddles that lead to the products, and those were at most 0.5 eV lower.", "As a test of the program alone, VASP made r²SCAN+rVV10 single points on the same structures for 1099 steps of smaller fragments without spin. Its barriers differed from our DFT code's by a mean 0.004 eV (0.6% of their mean size), and by at most 0.03."], "outcome": "The top is a saddle that was converged on DFT's forces, with a negative curvature along its mode. DFT relaxations from its two sides gave the structures before and after it. Those could stop at 0.05 eV/Å, so either may be a shelf and no true minimum.", "top_above_the_reactants_eV": {"rev-vdW-DF2": 0.46, "r²SCAN+rVV10": 0.45, "optB88-vdW": 0.55, "RPBE": 1.11, "range": "0.66 eV, 103% of their mean size (0.10 eV without RPBE)"}, "top_above_the_free_molecule_eV": {"rev-vdW-DF2": -0.43, "r²SCAN+rVV10": -0.53, "optB88-vdW": -0.46, "RPBE": 1.23, "range": "1.76 eV, 266% of their mean size (0.10 eV without RPBE)", "signs": "differ, but only by RPBE's"}, "reaction_energy_eV": {"rev-vdW-DF2": -1.4, "r²SCAN+rVV10": -1.56, "optB88-vdW": -1.35, "RPBE": -0.73, "range": "0.83 eV, 66% of their mean size (0.21 eV without RPBE)", "signs": "agree"}, "rates": {"about": "By transition-state theory, at kT/h over the highest in free energy of the top and the two sides, with no tunnelling, diffusion or count of equivalent paths. Where two fragments meet, a constant is per site, and is to be multiplied by both coverages. The adsorbate's atoms vibrate harmonically on a rigid slab, with imaginary modes and those under 50 cm⁻¹ raised to that, which understates the entropy of what is loosely bound.", "°C": [200, 300, 400], "forward": {"rev-vdW-DF2_zero_point_change_to_the_top_eV": -0.13, "rev-vdW-DF2_prefactor_over_the_top_at_300_°C_per_s": "3.8e+11", "log10_rate_constant_per_s": {"rev-vdW-DF2": [8.1, 8.7, 9.2], "r²SCAN+rVV10": [8.1, 8.7, 9.2], "optB88-vdW": [7.0, 7.8, 8.4], "RPBE": [1.1, 3.0, 4.3], "range": [7.0, 5.7, 4.9], "range_without_RPBE": [1.1, 0.9, 0.8]}}, "backward": {"rev-vdW-DF2_zero_point_change_to_the_top_eV": -0.03, "rev-vdW-DF2_prefactor_over_the_top_at_300_°C_per_s": "2.5e+12", "log10_rate_constant_per_s": {"rev-vdW-DF2": [-7.1, -3.7, -1.3], "r²SCAN+rVV10": [-8.7, -5.0, -2.4], "optB88-vdW": [-7.6, -4.1, -1.6], "RPBE": [-6.9, -3.5, -1.1], "range": [1.8, 1.5, 1.3], "range_without_RPBE": [1.6, 1.3, 1.1]}}, "from_the_gas": {"about": "Of an ideal gas that is trapped at every collision, and then either leaves or takes this step, on 15 sites a nm².", "collisions_per_site_and_s_at_10_Pa": [5700.0, 5100.0, 4700.0], "log10_chance_per_collision": {"rev-vdW-DF2": [-0.5, -1.1, -1.6], "r²SCAN+rVV10": [-0.1, -0.5, -1.0], "optB88-vdW": [-0.3, -1.0, -1.5], "RPBE": [-18.1, -15.8, -14.1], "range": [18.0, 15.3, 13.1], "range_without_RPBE": [0.4, 0.6, 0.6]}}}, "in_rev-vdW-DF2": {"apart": {"Ti(C6H6)2*": "no bond to the slab", "Ti(cyclo[CCHCHCHCHCH])(C6H6)*": "Ti to 2 Si and 1 Ti; C to 1 Si and 1 Ti", "H*": "H to 1 Si"}, "along_the_path": {"before": {"eV_against_the_top_on_the_structures_mesh": -0.37, "parting_C4–H5_Å": 1.1, "bonded": "no bond to the slab"}, "top": {"eV_against_the_top_on_the_structures_mesh": 0.0, "parting_C4–H5_Å": 1.7, "bonded": "Ti to 2 Si; C to 1 Ti; H to 1 Si"}, "after": {"eV_against_the_top_on_the_structures_mesh": -0.59, "parting_C4–H5_Å": 2.36, "bonded": "Ti to 2 Si; C to 1 Ti; H to 1 Si"}}, "at_the_top": {"bonds_to_the_slab_Å": {"Ti1–Si(s)": [2.97, 2.99], "C4–Ti(s)": [2.24], "H5–Si(s)": [1.56]}, "own_bonds_Å": {"Ti1–C2": 2.35, "Ti1–C4": 2.25, "C2–C4": 1.44, "Ti1–C6": 2.35, "C4–C6": 1.44, "Ti1–C8": 2.42, "C6–C8": 1.4, "Ti1–C10": 2.42, "C8–C10": 1.41, "Ti1–C12": 2.42, "C2–C12": 1.4, "C10–C12": 1.41, "Ti1–C14": 2.37, "Ti1–C16": 2.39, "C14–C16": 1.4, "Ti1–C18": 2.39, "C16–C18": 1.41, "Ti1–C20": 2.39, "C18–C20": 1.41, "Ti1–C22": 2.37, "C20–C22": 1.4, "Ti1–C24": 2.37, "C14–C24": 1.42, "C22–C24": 1.42}, "bader_charge_e": -0.28, "bader_charges_e": {"Ti1": 1.39, "C2": -0.13, "C4": -0.46, "C6": -0.13, "C8": -0.1, "C10": -0.11, "C12": -0.1, "C14": -0.11, "C16": -0.11, "C18": -0.15, "C20": -0.11, "C22": -0.11, "C24": -0.11}, "work_function_eV": {"clean": 4.95, "with_it": 3.67}, "d_band_centre_of_the_bonded_atoms_when_clean_eV": 1.02, "largest_move_of_a_slab_atom_Å": 0.39, "wavenumbers_cm-1": "220i 44 68 70 85 104 126 150 160 218 227 264 268 302 346 373 388 400 429 438 588 589 597 599 617 623 638 733 775 820 821 831 881 891 893 904 929 931 957 968 981 987 996 1009 1019 1047 1111 1122 1124 1138 1151 1243 1308 1321 1376 1391 1406 1418 1436 1459 1474 1486 1493 1565 3027 3053 3055 3076 3082 3083 3085 3106 3110 3120 3139", "structure_Å": "Ti1 0.00 0.00 2.49; C2 -0.01 2.33 2.19; H3 -0.74 2.96 1.68; C4 1.03 1.70 1.44; H5 1.80 2.94 0.57; C6 2.08 1.05 2.19; H7 2.97 0.69 1.67; C8 1.98 0.88 3.57; H9 2.76 0.34 4.11; C10 0.86 1.40 4.26; H11 0.80 1.29 5.34; C12 -0.12 2.15 3.58; H13 -0.95 2.60 4.12; C14 0.37 -1.79 3.99; H15 1.32 -2.07 4.46; C16 -0.01 -2.37 2.76; H17 0.62 -3.11 2.26; C18 -1.25 -2.01 2.20; H19 -1.57 -2.49 1.27; C20 -2.11 -1.06 2.80; H21 -3.07 -0.82 2.33; C22 -1.73 -0.49 4.03; H23 -2.39 0.22 4.53; C24 -0.51 -0.89 4.63; H25 -0.26 -0.51 5.61; Si(s) -1.57 0.94 0.12; Si(s) 1.52 -0.97 0.13; Ti(s) 0.91 1.50 -0.79; Si(s) 2.42 3.93 -0.46"}}, "notes": ["Ti(C6H6)2* is taken as it lands from the gas, with no full bond from its Ti to the slab. A form with one may be much lower, and may be the one in which it lands on another face.", "Whatever has over nine atoms other than H is in a wider cell than the rest. Each energy is taken against its own cell's clean slab.", "In RPBE the reactant lies above the free molecule at this structure, so that method's rates here mean little."], "run_times": ["a search for a fragment's poses with the learned potential PET-MAD (151 atoms): 1,748 s on 16 vCPUs (Intel Xeon).", "a search for a step's saddles with the learned potential PET-MAD (151 atoms): 2,817 s on 16 vCPUs (Intel Xeon).", "rev-vdW-DF2 search for a saddle and its ends in our DFT code, with the learned potential PET-MAD choosing the steps, 2 runs (151 atoms): 1,887 to 2,313 s each on 16 vCPUs (AMD EPYC, Intel Xeon).", "rev-vdW-DF2 relaxation of a slab in our DFT code (126 atoms): 64 s on 16 vCPUs (AMD EPYC).", "rev-vdW-DF2 single point on a slab in our DFT code, with a search for lower electronic states, 3 runs (126 to 151 atoms): 142 to 276 s each on 16 vCPUs (AMD EPYC, Intel Xeon).", "r²SCAN+rVV10 single point on a slab in our DFT code, with a search for lower electronic states, 2 runs (126 to 151 atoms): 318 to 579 s each on 16 vCPUs (Intel Xeon).", "optB88-vdW single point on a slab in our DFT code, with a search for lower electronic states, 2 runs (126 to 151 atoms): 84 to 140 s each on 16 vCPUs (AMD EPYC, Intel Xeon).", "RPBE single point on a slab in our DFT code, with a search for lower electronic states, 2 runs (126 to 151 atoms): 38 to 46 s each on 16 vCPUs (AMD EPYC).", "searches for saddles and their ends with a learned potential, and not DFT (151 atoms): 17 s on one shared H100.", "rev-vdW-DF2 force constants of an adsorbate by finite differences in our DFT code, 5 runs (151 atoms): 1,023 to 4,568 s each on 16 vCPUs (AMD EPYC, Intel Xeon)."]}